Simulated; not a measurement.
{"film": "amorphous In–Ga–Zn oxide (In:Ga:Zn = 3:1:1)", "defect": "an oxygen vacancy", "method": "Plane-wave PAW DFT in VASP 6.6.1, with the potentials In_d, Ga_d_GW, Zn, O and H, at 450 eV, in a periodic amorphous cell of about 72 metal atoms, made self-consistent at the one k-point (¼, ¼, ¼). Each run begins with a rough one in PBEsol, which in a charged cell gives a BRMIX warning, as it starts from neutral atoms. Every run is a single point at a structure that r²SCAN relaxed in our DFT code, in a cell that a learned potential had quenched. A defect's structure is a minimum from a search about one site. It needn't be the lowest there, nor its charge the stable one. The cell has one defect for about 100 O, and a uniform background cancels any charge. Its O are matched to the perfect film's by the least movement, which also names any vacant site, and a distance from the defect is from the nearest of that site and its H. r²SCAN and LAK are meta-GGAs, and HSE06 is a screened hybrid. A shift is a core electron's binding energy, as XPS sees it, less its element's mean in the perfect cell. An initial-state shift has no hole, and is that of the depth of r²SCAN's 1s level, for the metals too. A shift with the hole comes from the cost in total energy of taking an electron from one atom's O 1s, In 3d, Ga 2p or Zn 2p shell and out of the cell, while the valence electrons relax, without spin, and the atoms and the other core electrons are held. That cost less the 1s level's depth is set against its mean over eight O, or two atoms of that metal, drawn at random from the perfect cell, and the difference is added to the initial-state shift. A defect's cell is aligned with the perfect one on the levels of the half of the atoms that lie furthest from the defect. The atoms described are any hydroxyl's O, the nearest metal to any H on metal and, where electrons are trapped, the nearby metal or pair of metals whose spheres gain most s electrons in r²SCAN. Beside an H, those must also match the metals that hold the electrons in our DFT code. If that leaves no O or no metal, the most changed one is added, which is that within 4 Å whose 1s level the defect moves most, up or down. In, Ga and Zn count as bonded to O within 2.65, 2.35 and 2.5 Å, and to H within 2.45, 2.2 and 2.25, and H to O within 1.3.", "film's_making": "The film is modelled by 8 cubic, periodic and stoichiometric cells of 168 atoms, with no surface and no hydrogen of their own. A learned potential cooled each from a melt, at 10 K/ps from 1,900 to 700 K, at no pressure. r²SCAN relaxed the cells to zero pressure, though a cube keeps a shear stress of about 1 GPa, and aged them: it put a vacancy (neutral, and +2) or a proton at each O, or a hydride beside each metal atom, relaxed, undid that and relaxed again, and kept any form that was over 0.04 eV lower with no O–O or metal–metal bond. A wider search can still find lower ones. A sputtered or ALD film isn't made so, and its structure may differ.", "known_errors": "An initial-state shift can have the wrong sign beside a defect: in our first 450 or so defects, r²SCAN's hole added 0.4 to 1.0 eV at a hydroxyl, and took 0.3 to 1.0 eV from a metal with trapped electrons, 0.2 ± 0.1 from a hydride's metal and 0.1 ± 0.2 from an O beside a vacancy. Beside a charged defect that was alone, with no free carriers, the shifts would be roughly 0.2 eV higher for each positive charge and lower for each negative one, which can be 100% of them, and that isn't added. The few drawn atoms leave the zero of the shifts with a hole unsure by about 0.04 eV, or 8% of a shift of 0.5 eV. In five defects' cells, a cutoff of 600 eV or four k-points moved r²SCAN's shifts by at most 0.01 eV, or 2% of their mean size. Between gases, such shifts were within about 5% of those of PySCF with all electrons, though each metal had only two or three gases. No larger cell was tried, and no second code has repeated a film.", "lab_check": "Against hydroxyls' measured O 1s shifts in eight crystalline hydroxides and oxyhydroxides, r²SCAN's were 14% (0.16 eV) off on average, mostly too small, which passes our bar of 25%. LAK's and HSE06's were 12% off. In amorphous InGaZnO₄, ZnGa₂O₄ and ZnAl₂O₄, seven separations of O 1s from a metal's line, less the same in that metal's own oxide, were 92% (0.23 eV) off in r²SCAN, which misses that bar, though the sources themselves scatter by 0.1 to 0.3 eV. The shifts of metal–metal bonds in GaSe and InSe had the right sign and were 33% too small, but are too few for a test. No shift at a vacancy or a hydride was checked.", "series": "XPS shifts: oxygen vacancies in amorphous In–Ga–Zn oxide (In:Ga:Zn = 3:1:1)", "cell": {"name": "cell 3, site 136", "atoms_with_no_defect": "In42 Ga14 Zn14 O98", "side_Å": 13.0, "film's_density_g/cm³": 6.27}, "charge": "0", "metals_about_the_vacant_site_in_the_perfect_film": "In3Ga", "atoms_within_4_Å_of_the_defect_or_described_below,_by_their_numbers_in_this_cell,_xyz_in_Å": "the vacant site: 0.00 0.00 0.00; Ga 50: 0.51 -0.54 1.43; In 10: 1.50 0.24 -0.92; In 37: -0.64 -1.93 -1.26; In 39: -0.69 2.60 0.33; O 74: -1.12 -0.65 2.45; O 129: 1.34 2.45 -0.11; O 78: 1.22 0.94 2.39; O 73: -1.56 -0.25 -2.38; O 140: 1.50 -1.77 -1.74; O 86: -2.42 1.42 0.77; O 135: -2.46 -1.98 -0.08; O 159: 1.29 1.28 -2.65; O 124: 3.20 0.32 0.24; O 148: -1.36 2.48 -1.65; O 127: 1.15 -2.07 2.31; In 21: -3.03 -0.54 1.38; In 12: -2.94 1.17 -1.49; O 90: -0.34 -3.53 0.03; Zn 61: 2.72 2.04 1.28; Zn 56: -0.48 0.96 3.63; In 25: -0.46 1.03 -3.70", "atoms": [{"line": "O 1s of atom 124", "is": "the most changed O within 4 Å", "neighbours_(and_how_many_O_each_metal_has)": "Ga at 1.80 Å (4 O), In at 2.06 Å (4 O), Zn at 2.06 Å (5 O)", "from_the_defect_Å": 3.22, "in_the_perfect_film": "Ga at 1.83 Å (4 O), Ga at 2.06 Å (5 O), In at 2.07 Å (5 O)", "moved_from_there_Å": 0.9, "initial-state_shift_in_r²SCAN_eV": -0.2, "of_which_the_change_from_the_perfect_film_eV": -0.42, "shift_with_the_hole_eV": {"r²SCAN": -0.1, "LAK": -0.08, "HSE06": -0.14}}, {"line": "Ga 2p of atom 50", "is": "a metal with a share of the trapped electrons", "neighbours": "O at 1.87, 1.91 and 1.92 Å; nearest metal In at 2.66 Å", "from_the_defect_Å": 1.61, "in_the_perfect_film": "O at 1.85, 1.87, 1.89, 2.05 and 2.06 Å; nearest metal Zn at 2.90 Å", "moved_from_there_Å": 0.37, "s_electrons_gained_in_r²SCAN": 0.12, "initial-state_shift_in_r²SCAN_eV": 0.32, "of_which_the_change_from_the_perfect_film_eV": 0.25, "shift_with_the_hole_eV": {"r²SCAN": -0.26, "LAK": -0.29, "HSE06": -0.27}}, {"line": "In 3d of atom 10", "is": "a metal with a share of the trapped electrons", "neighbours": "O at 2.04, 2.06, 2.17 and 2.36 Å; nearest metal Ga at 2.66 Å", "from_the_defect_Å": 1.77, "in_the_perfect_film": "O at 2.02, 2.07, 2.14, 2.18 and 2.30 Å; nearest metal Ga at 3.02 Å", "moved_from_there_Å": 0.42, "s_electrons_gained_in_r²SCAN": 0.06, "initial-state_shift_in_r²SCAN_eV": 0.18, "of_which_the_change_from_the_perfect_film_eV": -0.07, "shift_with_the_hole_eV": {"r²SCAN": -0.16, "LAK": -0.22, "HSE06": -0.2}}], "other_atoms_within_4_Å": {"columns": "the atom (and its neighbours), its distance from the defect in Å, its initial-state shift in r²SCAN, and the change in that from the perfect film, in eV", "rows": ["In 37 (5 O, was 6 O) 2.39 -0.06 0.21", "In 39 (4 O, was 5 O) 2.71 0.55 0.04", "O 74 (In2GaZn) 2.77 0.40 0.23", "O 129 (In3Zn) 2.79 0.18 -0.02", "O 78 (InGaZn2) 2.85 -0.15 -0.14", "O 73 (In3Zn) 2.85 0.26 0.25", "O 140 (In2Ga) 2.90 -0.14 -0.06", "O 86 (In4) 2.91 0.42 0.03", "O 135 (In4) 3.16 -0.07 -0.04", "O 159 (In3, was In4) 3.22 -0.17 -0.14", "O 148 (In2Zn, was In3Zn) 3.28 -0.39 -0.07", "O 127 (InGa2) 3.30 0.14 -0.05", "In 21 (6 O, was 5 O) 3.37 0.17 0.03", "In 12 (6 O) 3.50 0.03 0.06", "O 90 (In3) 3.54 -0.48 -0.04", "Zn 61 (5 O, was 4 O) 3.63 -0.34 -0.22", "Zn 56 (4 O) 3.79 0.22 0.10", "In 25 (5 O, was 6 O) 3.86 0.21 -0.01"]}, "initial-state_shifts_in_r²SCAN_of_the_cell's_97_O": {"mean_change_from_the_perfect_film_of_the_12_within_4_Å_eV": -0.04, "greatest_eV": {"here": 0.85, "at_the_same_sites_in_the_perfect_film": 0.94}, "number_over_+0.8_eV": {"here": 1, "at_the_same_sites_in_the_perfect_film": 3}}, "mean_seconds_for_one_hole_on_16_vCPUs,_with_the_last_two_starting_from_r²SCAN's_orbitals": {"the start in PBEsol": 267, "r²SCAN": 438, "LAK": 536, "HSE06": 2309}, "run_times": ["r²SCAN ground state, with core levels and field gradients, in VASP, 2 runs (167 to 168 atoms): 521 to 531 s each on 16 vCPUs (AMD EPYC, Intel Xeon).", "single points with a core hole in r²SCAN, then LAK, then HSE06, in VASP, 3 runs (167 atoms): 2,622 to 4,620 s each on 16 vCPUs (AMD EPYC, Intel Xeon).", "LAK ground state, with core levels and field gradients, in VASP (167 atoms): 1,182 s on 16 vCPUs (AMD EPYC).", "HSE06 ground state, with core levels and field gradients, in VASP (167 atoms): 3,757 s on 16 vCPUs (AMD EPYC)."]}